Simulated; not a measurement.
{"formula": "Sn2OF2", "space_group": "P4_2/nmc", "property": "band gap under pressure", "method": {"name": "r²SCAN, from cells of slightly less and more volume with the shape and atoms relaxed, at 0 K", "program": "dft", "known_error": "In our tests of r²SCAN on nine mostly stiff crystals without moments, the gap's dE/d ln V was on average 1.0 eV from the measured one and its dE/dP 7 meV per GPa, though a soft crystal's error per GPa can be many times that."}, "notes": ["The slopes leave out spin–orbit coupling, which can change them.", "The remaining notes are on the crystal's structure and ground state.", "The gap in r²SCAN is typically 20 to 30% too narrow, by our tests."], "caution": "Some of these results are doubtful; see the notes after them.", "structure": {"origin_choice": 2, "cell": {"a": 7.864, "c": 5.582}, "sites": [["Sn", "8g", 0.25, 0.0216, 0.0553], ["O", "4d", 0.25, 0.25, 0.3579], ["F", "8f", 0.5527, 0.4473, 0.25]], "relaxed_in": "r²SCAN", "starting_structure": "a calculated one from the Open Quantum Materials Database"}, "values": {"gap_slope_with_pressure_meV_per_GPa": null, "gap_slope_with_log_volume_eV": null, "least_direct_gap_slope_with_log_volume_eV": null, "hydrostatic_bulk_modulus_GPa": 34.9}, "ground_state": {"method": "r²SCAN", "program": "dft", "energy_above_hull_meV_per_atom": 86, "band_gap_eV": 2.61, "band_gap_with_spin_orbit_eV": 2.59, "magnetic_order": "none"}, "notes_on_the_results": {"notes": ["With 2% less and more volume (steps of 0.02 in ln V), and the shape and atoms relaxed, the pressure changes by +0.75 and −0.64 GPa, which is a bulk modulus of 34.9 GPa. Each 1% of volume changes a by 0.33% and c by 0.35%.", "The r²SCAN gap changes by −110 meV when squeezed and by +81 meV when stretched. Those make no single slope. The squeezed side alone gives a dE/d ln V of 5.52 eV and the stretched side 4.04, and neither counts as a result.", "The least direct gap changes by −88 meV when squeezed and by +60 meV when stretched. Those make no single slope. The squeezed side alone gives a dE/d ln V of 4.40 eV and the stretched side 3.00, and neither counts as a result.", "A small strain leads to a lower energy, so the structure may be unstable, and these results are for it with its symmetry kept.", "The remaining notes are on the crystal's structure and ground state.", "Another structure of this formula, a measured one (COD 2106752) in space group C2/m, lies 78 meV per atom below the crystal."]}, "run_times": {"this_property": ["r²SCAN relaxation in a fixed cell, 5 runs (20 atoms, 175 k-points): from 10 s (2 steps) to 28 s (5 steps) on 16 vCPUs (AMD EPYC), summing to 81 s.", "r²SCAN single point with band energies, 2 runs (20 atoms, 24 k-points, bands at 32 k-points): 6 to 14 s each on 16 vCPUs (AMD EPYC).", "r²SCAN single point with band energies (20 atoms, 24 k-points, bands at 22 k-points): 20 s on 4 vCPUs (AMD EPYC).", "Together these used 28 vCPU-minutes."]}}